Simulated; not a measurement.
{"formula": "NiPd4Cu", "space_group": "P4/mmm", "property": "magnetocrystalline anisotropy and orbital moments", "method": {"name": "r²SCAN with spin–orbit coupling, in the projected form, by second variation, summed by tetrahedra", "program": "dft", "known_error": "On 20 ferromagnetic metals in our tests, given their measured structures and orders, it had the measured easy direction for 16 and the anisotropy constant within a factor of two for 10, but another order can reverse its sign. r²SCAN has no unique form for spins that can tilt. On 60 random magnets with small cells, in the DFT code but with smearing, older PAW data and coarser k-meshes, the spin–orbit part in its multicollinear form, which we trust less, differed from the projected form's by a median of 21%, and had the other sign for 6. In the projected form, second variation came within 10% of self-consistent runs for 56 of the 58 of those that had both."}, "notes": ["These values belong to the calculated collinear order, which may well not be the real one, and another order would have others.", "The anisotropy is for 0 K, and includes the dipolar energy. We haven't tested the orbital moments against measurements.", "An element's sites are numbered as they come in the structure.", "The remaining notes are on the crystal's structure and ground state.", "r²SCAN can give a metal moments that are too large, or that the real one lacks, and can choose the wrong order."], "caution": "The crystal's structure or ground state is in some doubt; see the notes after the results.", "values": {"anisotropy_constant_MJ_per_m3": -0.34, "anisotropy_energy_meV_per_magnetic_atom": -0.18, "easy_plane_at_right_angles_to": "c", "direction_is_clear_of_the_k_point_error": true, "field_that_turns_it_out_of_the_plane_T": 3.1, "spin_magnetisation_T": 0.27, "orbital_moments_μB": {"spins along c": {"Ni": 0.066, "Pd1": 0.015, "Pd2": 0.033}, "spins along a": {"Ni": 0.073, "Pd1": 0.012, "Pd2": 0.034}}}, "structure": {"cell": {"a": 2.746, "c": 10.915}, "sites": [["Ni", "1a", 0, 0, 0], ["Pd", "2g", 0, 0, 0.3396], ["Pd", "2h", 0.5, 0.5, 0.1548], ["Cu", "1d", 0.5, 0.5, 0.5]], "relaxed_in": "r²SCAN", "starting_structure": "a calculated one from the Alexandria database"}, "ground_state": {"method": "r²SCAN", "program": "dft", "energy_above_hull_meV_per_atom": 2, "magnetic_order": "ferromagnetic", "kind_of_order_is_decided_in_this_method": false}, "notes_on_the_results": {"notes": ["Spin–orbit coupling is added to the collinear state by second variation. In r²SCAN the spin moments within atomic spheres are Ni 1.12, Pd1 0.12, Pd2 0.33 μB. The magnetic atoms are taken to be those of Ni.", "The spins lie in the plane at right angles to c. Along c they cost 0.175 meV per magnetic atom more, so K = −0.341 MJ/m³, to within about 0.060 from the k-points and how they are summed.", "In meV per magnetic atom, the energy along a less that along c is made of −0.168 from spin–orbit coupling in second variation with smearing, +0.007 from removing the smearing and −0.014 from the dipolar fields between the atoms (without a sample's shape). Half the change in each element's spin–orbit energy is Ni +0.121, Pd −0.259, Cu −0.028. That splits what two elements cause together equally between them, and would add up to the first part if second order were exact.", "Orbital moments are means over a site's atoms, projected on orthogonalised (Löwdin) atomic orbitals, in second variation, and positive where parallel to the atom's spin.", "As a magnet it has no easy axis, and so no magnetic hardness.", "The dipolar part is summed over the spin density of the run without spin–orbit coupling. It leaves out each atom's field on itself, taking an atom to be all the points that lie nearest to it.", "In its projected form, r²SCAN sees the spin density only along the direction that is being tested, so a tilt of the spins away from that direction has no exchange field.", "By the DFT code's own check, the state without spin–orbit coupling may be unstable. No lower one was sought, and it could have another anisotropy.", "The finest k-mesh has 5,184 points. The directions' energies are summed on it by tetrahedra, which have no smearing but converge more slowly with the k-mesh. The density, the spin and orbital moments and the elements' shares have a Gaussian smearing of 0.1 eV. The PAW data and the cutoff, of 528 eV, are the defaults of the DFT code.", "The remaining notes are on the crystal's structure and ground state.", "The magnetic order is undecided, since the lowest states are too close to rank with confidence."]}, "run_times": {"this_property": ["r²SCAN single point (6 atoms, 648 k-points, spin-polarised): 28 s on 4 vCPUs (Intel Xeon).", "NumPy and SciPy, dipolar sum over the spin density: 4 s on 4 vCPUs (Intel Xeon).", "r²SCAN single point with force-theorem magnetic anisotropy, continued from the converged state (6 atoms, 648 k-points, 5,184-point k-mesh for the non-self-consistent bands, spin-polarised): 3.2 min on 4 vCPUs (Intel Xeon).", "Together these used 15 vCPU-minutes."]}}